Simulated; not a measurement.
{"property": "core-level binding energies and their shifts (XPS)", "surface": "Ru(0001), with a quarter layer of O in hcp hollows (2×2)", "species": "What this step leaves on the surface.", "step": "Dissociative adsorption, on Ru(0001), with a quarter layer of O in hcp hollows (2×2): InMe₃ dissociates at its bond to Me", "equation": "InMe₃ → InMe₂* + Me*", "notation": "A star marks what is bound to the surface. Me is methyl.", "molecules": ["InMe₃, trimethylindium (TMIn)"], "structure_from": "r²SCAN+rVV10 in our DFT code relaxed it, after a search with a learned potential. In that functional the step's energy is -2.30 eV, where a negative one is downhill. That doesn't show that the step occurs, and the product may have lower forms.", "series": ["Core levels after a step on several surfaces: InMe₃ dissociates at its bond to Me, changing the surface", "Core levels after a step on Ru(0001), with a quarter layer of O in hcp hollows (2×2): MMe₃ dissociates at its bond to Me, changing the central atom M"], "slab": "The slab was cut from the bulk crystal, with 4 atomic layers. The lowest 2 are held at the bulk's places. Here its cell has 64 Ru, 4 O, In, 3 C and 9 H in all, on 1.01 nm², which makes 0.99 of the added species per nm².", "definition": "A binding energy is the energy that takes one electron out of that atom's core shell, with the other electrons relaxed and the nuclei held, as in the main line of an X-ray photoelectron spectrum (XPS). It counts from the Fermi level. For a shift from a gas, the clean face's work function is added. A shift is this line less the other, so that a positive one is a higher binding energy. Its initial-state part is the change in the depth of the shell's Kohn–Sham level without a hole, and its final-state part is the rest, which is negative where the hole is better screened. Satellites, multiplets and vibrations are left out.", "method": "Plane-wave PAW DFT in VASP 6.6.1, in r²SCAN, RPBE and PBEsol, all on that one structure, with a cutoff of 450 eV, real-space projectors, Gaussian smearing of 0.15 eV, a shifted 3×3 mesh, and the Coulomb kernel cut off across the vacuum. The PAW files are Ru, O, In_d, C and H. Each energy is the difference of two self-consistent total energies, with and without the hole (ΔSCF). The hole is spherical and has no spin, and the rest of the core is frozen. The runs have no spin. The electron goes to the Fermi level. Our own classical correction, for a charge and its mirror image with the calculated dipole, takes out the repulsion of the hole's periodic images. Charges are Bader's, from critic2, and count the hole's own. They're only a rough guide to a shift, since a hole makes its atom's basin swell, and the border between two atoms of one element moves easily. So a species' gain of Bader electrons overstates what the hole draws from the slab, most of all where its atom is bonded to the surface. A bond here is a distance within about 0.4 Å of the sum of two covalent radii.", "scale": "The calculation gives only differences, so each functional is made to match one measured line of each element, which no shift depends on: In 3d5/2 at 443.9 eV from the Fermi level in indium (as given by the X-Ray Data Booklet); C 1s at 290.84 eV in CH4 gas (as given by Wang and Chong, 2025); Ru 3d5/2 at 280 eV from the Fermi level in ruthenium (as given by the X-Ray Data Booklet).", "known_errors": "Our lab check was on faces of metals, clean and with atoms or small molecules. r²SCAN missed 19 measured shifts of the substrate's own top atoms by 0.07 eV on average, or 20% of their mean size (RPBE by 0.06 eV and PBEsol by 0.06 eV), and by 0.1 at most, and had the right sign in 15 of the 15 of 0.2 eV or more. It missed 34 binding energies by 0.20 eV on average, or 0.05% (RPBE by 0.26 eV and PBEsol by 0.27 eV), and by 0.7 at most. In a change of those from one species or surface to another it missed by 0.29 eV, or 23% of the changes' mean size. That met our own marks. It had no case like this one, with such a species on this sort of substrate, so these values' errors may be larger. The scale of In is set in a metallic crystal, and carries over to other materials less well. On such scales r²SCAN's binding energies of gases were off from measurements by -0.1 to +0.1 eV for Sn, -1.2 to -0.3 eV for Ti, -1.1 to -0.3 eV for Cr, +0.3 to +0.4 eV for Fe and +0.2 to +0.9 eV for Co (at most 0.3%), and no other element was tested. A distance between such a line and another element's has that error too, and shifts between like compounds should be surer. On the molecules by which we chose the PAW files, r²SCAN's shifts differed on average from those of all-electron PySCF, whose whole core relaxes, by 0.04 eV for In (2%; 3 molecules; 0.08 eV in the final-state part alone), 0.05 eV for C (1%; 10 molecules; 0.03 eV in the final-state part alone) and 0.34 eV for Ru (5%; 3 molecules; 0.07 eV in the final-state part alone). In tests on Al, Cu or Ru, a line moved by 0.02 eV on average and 0.07 at most with the holes twice as far apart, at the same coverage (6 holes, in PBEsol); by 0.01 eV on average and 0.02 at most with a finer k-mesh (6 holes, in PBEsol); by 0.04 eV on average and 0.14 at most with a cutoff of 600 eV and exact projectors (6 holes, in r²SCAN). At the top of a tall species the holes' distance moved one by 0.11 eV. No thicker slab of a metal was tested. No shift of a surface species from a free molecule was checked against measurements, and such a one also has the error of the face's vacuum level. The lines are for this coverage, and include the field of the species in the other cells. In three PBEsol tests outside metals, a quarter of the coverage moved a line by 0.14 to 0.37 eV, or 14 to 27% of the species' change to the vacuum level. A line also depends on its structure: bonds 0.02 Å shorter moved one molecule's Hf 4f by 0.22 eV.", "substrate": {"about": "Its own lines are of a hole in a supercell of 96 atoms of the bulk crystal, at the slab's calculated lattice. The scales' crystals have lattices of their own, so even a pure metal's line can differ a little from the one that sets its scale.", "binding_energy_eV": {"Ru 3d5/2": {"r²SCAN": 279.99, "RPBE": 280.0, "PBEsol": 279.99}}, "clean_face's_work_function_eV": {"r²SCAN": 5.21, "RPBE": 5.02, "PBEsol": 5.3}, "work_function_with_the_species_in_r²SCAN_eV": 4.81}, "lines": [{"line": "In 3d5/2", "atom": "In1", "which_is": "In in C2H6In, bonded to 2 C, and to 3 Ru of the surface", "atoms_like_it_with_itself": 1, "bond_lengths_ang": {"C": [2.17, 2.17], "surface Ru": [2.82, 2.94, 2.97]}, "height_over_the_clean_face's_outermost_heavy_atom_ang": 1.3, "binding_energy_eV": {"r²SCAN": 443.6, "RPBE": 443.62, "PBEsol": 443.58}, "shifts": [{"from": "free InMe3's In bonded to 3 C", "eV": {"r²SCAN": -1.68, "RPBE": -1.76, "PBEsol": -1.62}, "initial-state_part_in_r²SCAN_eV": 1.16, "final-state_part_in_r²SCAN_eV": -2.84}], "in_r²SCAN": {"bader_charge_without_and_with_the_hole_e": [1.0, 1.13], "species'_gain_of_bader_electrons_with_the_hole": 0.83, "correction_for_the_hole's_images_already_included_eV": -0.02}}, {"line": "C 1s", "atom": "C2", "which_is": "C in CH3, bonded to 3 H, and to Ru of the surface", "atoms_like_it_with_itself": 1, "bond_lengths_ang": {"H": [1.09, 1.09, 1.1], "surface Ru": [2.14]}, "height_over_the_clean_face's_outermost_heavy_atom_ang": 1.0, "binding_energy_eV": {"r²SCAN": 282.46, "RPBE": 282.58, "PBEsol": 282.59}, "shifts": [{"from": "free InMe3's C bonded to 3 H and In", "eV": {"r²SCAN": -1.67, "RPBE": -1.73, "PBEsol": -1.58}, "initial-state_part_in_r²SCAN_eV": 0.96, "final-state_part_in_r²SCAN_eV": -2.63}], "in_r²SCAN": {"bader_charge_without_and_with_the_hole_e": [-0.35, -1.13], "species'_gain_of_bader_electrons_with_the_hole": 0.7, "correction_for_the_hole's_images_already_included_eV": -0.01}}, {"line": "C 1s", "atom": "C3", "which_is": "C in C2H6In, bonded to 3 H and In", "atoms_like_it_with_itself": 2, "bond_lengths_ang": {"H": [1.09, 1.09, 1.09], "In": [2.17]}, "height_over_the_clean_face's_outermost_heavy_atom_ang": 2.4, "binding_energy_eV": {"r²SCAN": 282.87, "RPBE": 282.96, "PBEsol": 282.93}, "shifts": [{"from": "free InMe3's C bonded to 3 H and In", "eV": {"r²SCAN": -1.27, "RPBE": -1.35, "PBEsol": -1.24}, "initial-state_part_in_r²SCAN_eV": 0.88, "final-state_part_in_r²SCAN_eV": -2.15}], "in_r²SCAN": {"bader_charge_without_and_with_the_hole_e": [-0.41, -1.22], "species'_gain_of_bader_electrons_with_the_hole": 0.56, "correction_for_the_hole's_images_already_included_eV": -0.11}}, {"line": "Ru 3d5/2", "atom": "Ru4", "which_is": "surface Ru bonded to O and 9 Ru, and to In of the species", "atoms_like_it_with_itself": 3, "bond_lengths_ang": {"O": [2.01], "Ru": "2.56 to 2.86", "species In": [2.97]}, "height_over_the_clean_face's_outermost_heavy_atom_ang": -1.1, "binding_energy_eV": {"r²SCAN": 280.05, "RPBE": 280.04, "PBEsol": 280.04}, "shifts": [{"from": "the substrate's own line", "eV": {"r²SCAN": 0.06, "RPBE": 0.04, "PBEsol": 0.05}, "initial-state_part_in_r²SCAN_eV": 0.13, "final-state_part_in_r²SCAN_eV": -0.07}], "in_r²SCAN": {"bader_charge_without_and_with_the_hole_e": [0.19, -0.12], "range_of_the_like_atoms'_initial-state_shifts_from_this_one_eV": [-0.12, 0.0], "correction_for_the_hole's_images_already_included_eV": 0.0}}, {"line": "Ru 3d5/2", "atom": "Ru5", "which_is": "surface Ru bonded to 9 Ru, and to C of the species", "atoms_like_it_with_itself": 1, "bond_lengths_ang": {"Ru": "2.59 to 2.71", "species C": [2.14]}, "height_over_the_clean_face's_outermost_heavy_atom_ang": -1.2, "binding_energy_eV": {"r²SCAN": 279.61, "RPBE": 279.64, "PBEsol": 279.64}, "shifts": [{"from": "the substrate's own line", "eV": {"r²SCAN": -0.39, "RPBE": -0.36, "PBEsol": -0.36}, "initial-state_part_in_r²SCAN_eV": -0.35, "final-state_part_in_r²SCAN_eV": -0.04}], "in_r²SCAN": {"bader_charge_without_and_with_the_hole_e": [0.14, -0.2], "correction_for_the_hole's_images_already_included_eV": 0.0}}], "agreement_of_the_functionals": {"shifts_whose_sign_they_agree_on": 4, "shifts_whose_sign_they_disagree_on": 0, "other_shifts_within_0.1_eV_of_zero_in_one_or_more": 1, "their_mean_span": "0.09 eV, or 9% of the shifts' mean size"}, "clean_face's_top_atoms'_binding_energies_in_r²SCAN_eV": ["Ru bonded to O and 9 Ru, 1.1 Å deep: 280.10", "Ru bonded to 9 Ru, 1.2 Å deep: 279.49", "Ru bonded to 12 Ru, 3.2 Å deep: 280.20"], "structure": {"about": "In Å, with z along the outward normal. The atoms with lines are numbered, and the rest of the species and the slab's nearest atoms follow.", "cell_ang": [[10.788, 0.0, 0.0], [-5.394, 9.343, 0.0], [0.0, 0.0, 21.0]], "atoms": ["In1 0.00 0.00 0.00", "C2 -2.95 -1.76 -0.38", "C3 1.09 -1.55 1.06", "Ru4 -0.19 -1.64 -2.47", "Ru5 -2.90 -1.72 -2.52", "H -2.06 -2.28 0.00", "H -3.84 -2.27 -0.01", "H -2.97 -0.73 0.00", "C -0.72 1.78 1.03", "H -1.18 2.48 0.34", "H 0.15 2.24 1.51", "H -1.45 1.49 1.78", "H 1.04 -1.36 2.13", "H 0.68 -2.53 0.82", "H 2.13 -1.51 0.73", "O -0.20 -3.31 -1.36", "O -5.60 -3.28 -1.36", "O -2.92 1.40 -1.36", "Ru -1.47 0.58 -2.48", "Ru 1.13 -0.94 -4.58", "Ru -1.52 -0.93 -4.57", "Ru -2.89 -3.30 -4.57", "Ru -4.26 -0.94 -4.57", "Ru 1.12 0.60 -2.52", "Ru 2.50 -1.72 -2.57", "Ru -5.60 -1.63 -2.48", "Ru -4.33 0.57 -2.49", "Ru -0.20 -3.28 -4.63", "Ru -4.17 -4.11 -2.49", "Ru -1.62 -4.11 -2.49", "Ru 1.23 -4.10 -2.49", "Ru -5.59 -6.40 -2.57", "O 2.52 1.41 -1.31", "Ru 2.50 -6.30 -2.49"]}, "run_times": ["the ground state of a slab in VASP, in PBEsol and then RPBE and then r²SCAN (81 atoms): 1,074 s on 16 vCPUs (AMD EPYC).", "a core hole of a slab in VASP, in PBEsol and then RPBE and then r²SCAN, 5 runs (81 atoms): 1,209 to 2,969 s each on 16 vCPUs (AMD EPYC, Intel Xeon)."]}